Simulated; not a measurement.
{"formula": "Sm3NiSi2", "space_group": "Pnma", "property": "orbital make-up of the electronic states", "method": {"name": "r²SCAN, with Löwdin's projections of the states", "program": "our DFT code", "known_error": "In our tests on 61 crystals, our DFT code and VASP agreed within 0.05 eV on a centre and 1 point on a share nine times in ten, but another choice of orbitals often changes a share by 10 to 60% of itself, and typically moves a centre by 0.1 eV, or by 0.3 for an early metal's d and 0.7 for a metal's p."}, "notes": ["Our DFT code projects the states on free atoms' orbitals, made orthogonal by Löwdin's method, and our own script averages over energy, so counts and shares are approximate.", "A shell's centre is the mean energy of the middle 80% of its filled states, over all its element's atoms, and its marks are the means around their 10% and 90% points. Its count includes its share of the bonds, so a formally empty shell has one too.", "Energies are from the Fermi level, and states are counted down to −12 eV, or −17 for Sm 5d and Si 3p. A shell may have gaps between its marks, so its centre is a mean and needn't be a level. Weight in a distant band can pull a mark far out, and the centre too.", "Densities of states are of both spins, and are converged to about 5%, except beside narrow peaks and in dips. Those at the Fermi level are averaged over about 0.1 eV, so beside a steep edge they take in its tail.", "The rest of the states lies in shells that aren't named, such as most elements' outer s, or in no orbital, as between the atoms. Most metals' empty p shells aren't projected on, so their neighbours' counts and shares take in part of that weight.", "The d shell of Sm is wide enough to take in part of the neighbours' states, so its weight in the filled states and at the Fermi level can be too high.", "The remaining notes are on the crystal's structure and ground state.", "Sm is calculated as trivalent, with its 4f electrons held in the core, so their moment and levels are left out. Its PAW file is pslibrary's, regenerated with an added f projector that was set by agreement with VASP."], "caution": "The crystal's structure or ground state is in some doubt; see the notes after the results.", "values": {"filled_shells": {"Sm 5d": {"electrons_per_atom": 2.1, "centre_eV": -1.98, "lower_mark_eV": -5.9, "upper_mark_eV": -0.4}, "Ni 3d": {"electrons_per_atom": 8.8, "centre_eV": -2.01, "lower_mark_eV": -2.9, "upper_mark_eV": -0.9}, "Si 3p": {"electrons_per_atom": 3.2, "centre_eV": -2.08, "lower_mark_eV": -3.7, "upper_mark_eV": -0.6}}, "states_at_the_fermi_level_per_eV_per_atom": 0.4, "mean_states_per_eV_per_atom_in_ranges_from_the_fermi_level": {"−1.5 to 0 eV": 0.87, "−0.3 to 0 eV": 0.42, "0 to 0.3 eV": 0.59, "0 to 1.5 eV": 0.68}, "shares_at_the_fermi_level_percent": {"Sm 5d": 62, "Si 3p": 16, "Ni 3d": 12, "the rest": 10}, "states_at_the_fermi_level_per_eV_per_atom_of_its_element": {"Sm 5d": 0.49, "Ni 3d": 0.3, "Si 3p": 0.2}}, "structure": {"cell": {"a": 11.538, "b": 4.178, "c": 11.544}, "sites": [["Sm", "4c", 0.061, 0.25, 0.1256], ["Sm", "4c", 0.2131, 0.25, 0.8039], ["Sm", "4c", 0.3831, 0.25, 0.0576], ["Ni", "4c", 0.1289, 0.25, 0.3654], ["Si", "4c", 0.3008, 0.25, 0.4915], ["Si", "4c", 0.4711, 0.25, 0.814]], "relaxed_in": "r²SCAN", "starting_structure": "a calculated one from the Materials Project"}, "ground_state": {"method": "r²SCAN", "program": "our DFT code", "energy_above_hull_meV_per_atom": 0, "magnetic_order_without_4f_moments": "ferromagnetic", "kind_of_order_is_decided_in_this_method": false}, "notes_on_the_results": {"notes": ["Within 1.5 eV of the Fermi level the density of states, per eV and atom and averaged over about 0.1 eV, is highest (1.26) at −1.20 eV. Within 1.5 eV of the Fermi level it is lowest (0.36) at −0.10 eV.", "The remaining notes are on the crystal's structure and ground state.", "The magnetic order is undecided, since a rougher run with opposed spins, which are slight within the atomic spheres, ended near or below parallel spins and wasn't followed up. DFT often gives a metal weak moments, outside its 4f shells, that the real one lacks, so this one's may not be real. In the real crystal, ordered 4f spins can induce such weak moments, and set their order."]}, "run_times": {"this_property": ["Our DFT code, r²SCAN single point with density of states (24 atoms, 81 k-points, 576-point k-mesh for the density of states, spin-polarised): 5.3 min on 16 vCPUs (AMD EPYC)."]}}